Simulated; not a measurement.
{"formula": "Ba2Be2PuO6", "space_group": "R-3m", "property": "magnetic ground state among collinear orders", "method": {"name": "r²SCAN", "program": "dft", "known_error": "On compounds of Ce, Yb and the actinides in our tests, it told rightly whether a magnet has a net moment or is an antiferromagnet in 29 of 41, and gave moments to 30 of 43 that have no magnetic order."}, "notes": ["The moments are spins alone, and a site's is that within a sphere whose radius is about 0.4 of its atom's shortest bond.", "The values with spin–orbit coupling rest on a further run, with no atom moved and the spins started along c. All the others leave it out. A small change in an actinide's spin doesn't show that the coupling matters little.", "A partly filled 5f shell has several states in r²SCAN, and a calculation can end in one that is up to 0.1 eV per atom above the lowest, with another gap and another ranking of the magnetic orders.", "The moments on plutonium are the spins alone, without the orbital moment, which opposes the spin and is usually as large or larger. The real moments on plutonium, and their order, may be quite different, or they may vanish.", "r²SCAN puts the filled 5f levels of plutonium too high and the empty ones too low, so the real gap may be much wider than r²SCAN's, as it was by 1.5 to 2 eV in our tests of three dioxides."], "caution": "Some of these results are doubtful; see the notes after them.", "values": {"magnetic_order": "ferromagnetic", "kind_of_order_is_decided_in_this_method": true, "net_moment_μB_per_formula_unit": 4.0, "magnetisation_T": 0.29, "site_moments_μB": {"Pu": 3.54}, "with_spin_orbit": {"sizes_of_spin_moments_μB": {"Pu": 3.37}, "net_spin_moment_μB_per_formula_unit": 3.84}, "without_it_on_the_same_k_points": {"sizes_of_spin_moments_μB": {"Pu": 3.54}, "net_spin_moment_μB_per_formula_unit": 4.0}, "list_of_orders": [{"order": "parallel spins", "energy_meV_per_magnetic_atom": 0}, {"order": "spins opposed in 2/3 of the Pu–Pu pairs at 5.63 Å and 1/3 at 6.64 Å", "energy_meV_per_magnetic_atom": 1.2}, {"order": "spins opposed in 2/3 of the Pu–Pu pairs at 5.63 Å and half at 6.64 Å", "energy_meV_per_magnetic_atom": 1.4}, {"order": "spins opposed in none of the Pu–Pu pairs at 5.63 Å and all at 6.64 Å", "energy_meV_per_magnetic_atom": 1.5}]}, "structure": {"cell": {"a": 5.631, "c": 17.378}, "sites": [["Ba", "6c", 0, 0, 0.2159], ["Be", "6c", 0, 0, 0.417], ["Pu", "3a", 0, 0, 0], ["O", "18h", 0.1583, 0.8417, 0.5843]], "relaxed_in": "r²SCAN", "starting_structure": "a calculated one from the Alexandria database"}, "ground_state": {"method": "r²SCAN", "program": "dft", "energy_above_hull_meV_per_atom": 46}, "notes_on_the_results": {"notes": ["By their coarse meshes of k-points, the list's energies can be several meV off.", "This is the lowest state found from five collinear starts. The list's distances and energies, per Pu, are from rougher runs with fewer k-points, on the structure relaxed from parallel spins. With the full k-points, and relaxed only where that promised a gain, the best other state lies 1.1 meV per Pu higher. The list leaves out further states, from +1.6 up."]}}